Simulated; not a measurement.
{"formula": "Sc5TiC4", "space_group": "C2/m", "property": "electric field gradients and quadrupole couplings", "method": {"name": "r²SCAN", "program": "dft", "known_error": "In our tests on 74 crystals, none a known magnet or with a U, 83 quadrupole couplings lay typically 10% from the measured ones, but small ones can be far off, and in four salts with nearly degenerate d orbitals Fe's Mössbauer splittings were mostly 1.6 to 3 times too large."}, "notes": ["The gradients are for atoms at rest. Vzz is the tensor's principal value of largest size. A coupling is the size of eQVzz/h, for the isotope's tabulated quadrupole moment Q (Stone, IAEA, INDC(NDS)-0833, 2021). A site's number counts its element's sites in the structure's order.", "The gradients are those of the magnetic state, whose order, uneven filling of the orbitals or slight distortion can give a site a gradient or an asymmetry that the structure's symmetry forbids. Where it makes a site's atoms differ, the largest is given. An NQR line leaves out the hyperfine field of that order, which would split it.", "The remaining notes are on the crystal's structure and ground state.", "r²SCAN can give a metal moments that are too large, or that the real one lacks, and can choose the wrong order."], "caution": "Some of these results are doubtful; see the notes after them.", "structure": {"cell": {"a": 14.24, "b": 3.271, "c": 6.566, "beta": 102.77}, "sites": [["Sc", "2a", 0, 0, 0], ["Sc", "4i", 0.3339, 0, 0.6458], ["Sc", "4i", 0.3429, 0, 0.1927], ["Ti", "2c", 0, 0, 0.5], ["C", "4i", 0.1636, 0, 0.5845], ["C", "4i", 0.4984, 0, 0.7457]], "relaxed_in": "r²SCAN", "starting_structure": "a calculated one from the Alexandria database"}, "values": {"sites": {"Sc1": {"Vzz_1e21_V_per_m2": 10.1, "asymmetry": 0.1, "Vzz_axis": "at 90° to its shortest bond (to C)", "isotope": "45Sc", "quadrupole_coupling_size_MHz": 54.0, "highest_NQR_line_MHz": 11.6}, "Sc2": {"Vzz_1e21_V_per_m2": -4.89, "asymmetry": 0.2, "Vzz_axis": "towards a neighbouring C", "isotope": "45Sc", "quadrupole_coupling_size_MHz": 26.0, "highest_NQR_line_MHz": 5.56}, "Sc3": {"Vzz_1e21_V_per_m2": 0.79, "asymmetry": 0.0, "Vzz_axis": "at 53° to its shortest bond (to C)", "isotope": "45Sc", "quadrupole_coupling_size_MHz": 4.2, "highest_NQR_line_MHz": 0.9}, "Ti": {"Vzz_1e21_V_per_m2": -1.07, "asymmetry": 0.51, "isotope": "49Ti", "quadrupole_coupling_size_MHz": 6.41, "highest_NQR_line_MHz": 1.34}, "C1": {"Vzz_1e21_V_per_m2": 0.96, "asymmetry": 0.7}, "C2": {"Vzz_1e21_V_per_m2": -0.74, "asymmetry": 0.08}}}, "ground_state": {"method": "r²SCAN", "program": "dft", "energy_above_hull_meV_per_atom": 61, "magnetic_order": "ferromagnetic", "kind_of_order_is_decided_in_this_method": false}, "notes_on_the_results": {"notes": ["At Ti, C1 and C2, a coarser mesh of k-points may change the gradient by up to a quarter, or by 0.04 × 10²¹ V/m² where it is small."]}, "run_times": {"this_property": ["r²SCAN single point with electric field gradients, 2 runs (10 atoms, spin-polarised): 1.7 min (1,440 k-points) and 2.4 min (3,000 k-points) on 16 vCPUs (AMD EPYC)."]}}